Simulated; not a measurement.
{"formula": "CuGaTe2", "space_group": "I-42d", "property": "point defect", "of": {"defect": "Te on Ga's site"}, "method": {"name": "r²SCAN+rVV10 supercell at one k-point, searched from several starting structures in PBEsol, corrected for its size, and set against HSE06's band edges", "program": "VASP 6.6.1, with our DFT code for the band edges and the permittivity, and pydefect 0.10.1 for the correction", "known_error": "This sort of defect wasn't checked systematically, but donors' levels deeper than 0.1 eV were 0.4 eV from measured ones on average, and anion vacancies' 0.6 eV; formation energies were 0.5 eV off for Schottky and Frenkel pairs, nearly all in halides, and a like calculation of neutral oxygen vacancies was 0.8 eV off."}, "notes": ["Charges from +3 to −3 were calculated, in a supercell of 48 atoms whose images lie 11.2 Å apart. There, at one mean-value k-point, away from Γ, VASP relaxed 27 defect structures with PBEsol, and then, with r²SCAN+rVV10, the best at each charge that the defect held. A relaxation stops, often at its first step in the second functional, once it is predicted to gain under 4 meV more in the first or 8 meV in the second, and that gain is counted. One that runs out of steps may have up to 50 meV left. The size correction (after Kumagai and Oba) uses a static permittivity of 13.0 to 13.7 by axis.", "The remaining notes are on the crystal's structure and ground state.", "r²SCAN+rVV10 puts Cu's and Ag's filled d levels too high, so such a compound's gap is typically 0.6 to 1.1 eV too narrow, and can close.", "With spin–orbit coupling a gap in r²SCAN+rVV10 is usually too narrow, so it needn't be nearer the real one than the gap without."], "caution": "Some of these results are doubtful; see the notes after them.", "structure": {"cell": {"a": 5.998, "c": 11.964}, "sites": [["Cu", "4a", 0, 0, 0], ["Ga", "4b", 0, 0, 0.5], ["Te", "8d", 0.2383, 0.25, 0.125]], "relaxed_in": "r²SCAN+rVV10", "starting_structure": "a calculated one from the Materials Project"}, "values": {"host_band_gap_eV": 1.39, "stable_charges": [1, 0, -1, -2, -3], "transition_levels": [{"charges": "+1/0", "above_valence_band_eV": 0.36, "below_conduction_band_eV": 1.03}, {"charges": "0/-1", "above_valence_band_eV": 0.74, "below_conduction_band_eV": 0.65}, {"charges": "-1/-2", "above_valence_band_eV": 1.24, "below_conduction_band_eV": 0.15}, {"charges": "-2/-3", "above_valence_band_eV": 1.3, "below_conduction_band_eV": 0.09}], "formation_energy_with_fermi_level_at_valence_band_top_eV": {"+1": 1.25, "0": 1.61, "-1": 2.35, "-2": 3.59, "-3": 4.89}, "formation_energy_with_fermi_level_in_mid_gap_eV": 1.61, "growth_for_these_energies": {"favours_the_defect": "most", "chemical_potentials_from_elements_at_0_K_eV": {"Te": 0.0, "Ga": -1.12}, "in_equilibrium_with": ["elemental Te", "solid Cu₂GaTe₃ from Alexandria"]}, "opposite_growth": {"chemical_potentials_from_elements_at_0_K_eV": {"Te": -0.43, "Ga": -0.4}, "in_equilibrium_with": ["solid Cu₃Ga from the Materials Project", "solid GaTe from the Materials Project"], "adds_to_formation_energy_eV": 1.15}, "unpaired_electrons": {"+1": 0, "0": 1, "-1": 0, "-2": 1, "-3": 0}, "capture_of_a_carrier": {"charge_before": -1, "captures": "hole", "zero_phonon_line_eV": 0.74, "relaxation_energy_eV": 0.17, "mean_phonon_energy_meV": 10, "huang_rhys_factor": null, "classical_barrier_to_nonradiative_capture_eV": 0.46, "emission_peak_if_radiative_eV": 0.57, "emission_width_at_300_K_eV": 0.23}}, "ground_state": {"method": "r²SCAN+rVV10", "program": "our DFT code", "energy_above_hull_meV_per_atom": 0, "magnetic_order": "none"}, "notes_on_the_results": {"notes": ["Aligned by the mean electrostatic potential, HSE06's valence-band top lies 0.40 eV below r²SCAN+rVV10's, and its conduction-band bottom 0.21 eV above r²SCAN+rVV10's, whose gap is 0.78 eV with the supercell's settings. These values leave out spin–orbit coupling, which narrows the ground state's gap by 0.19 eV. Unless it is said below, a deep level stays put while those edges move, so its depth changes by that edge's shift.", "At a charge of +1, it has 4 Te at 2.96 Å, where Ga had 4 Te at 2.64 Å. At a charge of 0, with one unpaired electron and 60% of the atoms' spin on two Te, it has 4 Te at 2.89 to 3.38 Å, where Ga had 4 Te at 2.64 Å, and lies 0.8 Å off the site. At a charge of −1, it has 3 Te at 2.89 to 2.92 Å, where Ga had 4 Te at 2.64 Å (of which 1 Te is now 3.53 Å away), and lies 1.0 Å off the site. At a charge of −2, with one unpaired electron and 47% of the atoms' spin on two Te, it has 1 Ga at 2.82 Å, 3 Te at 2.83 to 3.33 Å and 1 Cu at 3.31 Å, where Ga had 4 Te at 2.64 Å (of which 1 Te is now 3.60 Å away), and lies 1.4 Å off the site, and one Te atom has moved 1.1 Å away from the defect's site. At a charge of −3, it has 1 Ga at 2.76 Å, 2 Te at 2.85 to 2.93 Å and 1 Cu at 3.38 Å, where Ga had 4 Te at 2.64 Å (of which 2 Te are now 3.45 to 3.65 Å away), and lies 1.5 Å off the site, and one Te atom has moved 1.1 Å away from the defect's site.", "At a charge of −1 the defect can capture a hole from the valence-band top, which frees 0.74 eV. The atoms then move, by 18.5 amu^½ Å in mass-weighted distance, and give 0.17 eV to phonons, so the emission peaks at 0.57 eV. By the forces that set off that motion, the phonons' mean energy is 10 meV, and so the Huang–Rhys factor is 17. That makes the band 0.10 eV wide at half its height in the cold, and 0.23 eV at 300 K. The two states' parabolas cross 0.46 eV up, which is the classical barrier to capture without light. Any error in HSE06's gap passes into these energies. Stiff modes rule the phonons' mean energy, and far softer ones the atoms' motion, so that Huang–Rhys factor can't be trusted. In our tests in GaN, this method's emission peaks were 0.15 to 0.9 eV too low.", "That near the conduction-band bottom, and at so high a charge, (−1/−2) and (−2/−3) may not lie in the gap at all, given the error of the correction for the cell's size.", "The level (+1/0) lies inside r²SCAN's own valence band, and would leave the gap if it moved with that edge to HSE06's. The level (−1/−2) lies inside r²SCAN's own conduction band, and would leave the gap if it moved with that edge to HSE06's. The level (−2/−3) lies inside r²SCAN's own conduction band, and would leave the gap if it moved with that edge to HSE06's. The charge −2 is stable by only 0.03 eV, which is within this method's error, so it may not be stable at all. Only the nearest neighbours are listed, so longer bonds may be left out.", "The remaining notes are on the crystal's structure and ground state.", "Learned potentials relaxed some other structures of this formula and put them higher, and DFT didn't calculate them, so one may still be lower."]}, "run_times": {"this_property": ["Our DFT code, r²SCAN single point, 2 runs (8 atoms): 7 s (75 k-points) and 12 s (200 k-points) on 4 vCPUs (AMD EPYC).", "Our DFT code, r²SCAN single point with band energies, 3 runs (8 atoms): from 9 s (147 k-points, bands at 3 k-points) to 21 s (147 k-points, bands at 70 k-points) on 4 vCPUs (AMD EPYC), summing to 39 s.", "Our DFT code, HSE06 single point with band energies (8 atoms, 75 k-points, bands at 2 k-points): 49 s on 16 vCPUs (AMD EPYC).", "Our DFT code, r²SCAN DFPT Γ-point phonons, permittivity and Born charges with their ground state (8 atoms, 147 k-points, further k-points of its own for the field's response): 54 s on 16 vCPUs (AMD EPYC).", "pydefect, finite-size charge corrections, 29 runs: 2 to 3 s each on 4 vCPUs, summing to 70 s.", "Its runs, timed or not, include those on the perfect crystal, and any on an element, but not those behind its hull of competing phases."]}}